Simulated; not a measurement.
{"formula": "Ti4IrPd", "space_group": "P4/mmm", "property": "Bader charges", "method": {"name": "r²SCAN, with Bader's analysis of the density", "program": "our DFT code", "known_error": "In our tests on over 100 crystals, our DFT code's and VASP's mean charges of an element differed by 0.01 e in the median, and by about 0.3 e at most, in perchlorates, where our DFT code's match a calculation with all the electrons."}, "notes": ["Sites are numbered by element in the order of the structure's list, and are given only where an element's atoms differ by 0.05 e or more.", "A Bader charge is not an oxidation state: in a salt it's usually smaller, and in an alloy it also counts how the atoms share the space.", "Our own script averages the atoms' charges, and gives any maximum of the density on a bond between two like atoms of a non-metal or metalloid to those atoms.", "Electrons between the atoms, as in an electride, count as an atom's unless the density has a maximum there.", "The values leave out spin–orbit coupling."], "values": {"mean_charges_e": {"Ti": 0.81, "Ir": -1.81, "Pd": -1.44}, "charges_of_unlike_sites_e": {"Ti1": 0.59, "Ti2": 1.04}, "mean_basin_volumes_Å3": {"Ti": 12.4, "Ir": 22.6, "Pd": 21.3}}, "structure": {"cell": {"a": 3.06, "c": 9.987}, "sites": [["Ti", "2g", 0, 0, 0.3328], ["Ti", "2h", 0.5, 0.5, 0.1596], ["Ir", "1a", 0, 0, 0], ["Pd", "1d", 0.5, 0.5, 0.5]], "relaxed_in": "r²SCAN", "starting_structure": "a calculated one from the Open Quantum Materials Database"}, "ground_state": {"method": "r²SCAN", "program": "our DFT code", "energy_above_hull_meV_per_atom": 6, "magnetic_order": "none"}, "run_times": {"this_property": ["Our DFT code, r²SCAN single point with Bader charges (6 atoms, 972 k-points): 22 s on 4 vCPUs (AMD EPYC)."]}}